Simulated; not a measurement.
{"formula": "La3Ni2Sn7", "space_group": "Cmmm", "property": "plasma frequency and Fermi velocity", "method": {"name": "r²SCAN", "program": "The DFT code and BoltzTraP2 26.3.1", "known_error": "In our tests on 28 metals, its plasma frequencies missed the measured ones by 13% in the median and were mostly too high, most of all in the magnets Fe and FeSn, at 1.7 and 2.6 times the measured."}, "notes": ["BoltzTraP2 interpolated the bands from 2220 irreducible k-points. The sums over the Fermi surface are at 300 K, without spin–orbit coupling. The plasma frequency is Drude's, unscreened. All electrons are taken to have one mean free path λ, which isn't calculated. Correlations that make electrons heavier are left out."], "caution": "The crystal's structure or ground state is in some doubt; see the notes after the results.", "values": {"plasma_frequency_eV": 2.79, "rms_fermi_velocity_1e5_m_per_s": 4.45, "resistivity_times_mean_free_path_1e-16_ohm_m2": 31.0, "lowest_plasma_frequency_eV": 1.82, "highest_plasma_frequency_eV": 3.2, "resistivity_times_mean_free_path_along_best_axis_1e-16_ohm_m2": 23.5, "resistivity_times_mean_free_path_along_worst_axis_1e-16_ohm_m2": 60.4}, "structure": {"cell": {"a": 4.576, "b": 28.696, "c": 4.56}, "sites": [["La", "2a", 0, 0, 0], ["La", "4i", 0, 0.1801, 0], ["Ni", "4j", 0, 0.3657, 0.5], ["Sn", "2c", 0.5, 0, 0.5], ["Sn", "4i", 0, 0.4098, 0], ["Sn", "4j", 0, 0.0908, 0.5], ["Sn", "4j", 0, 0.2797, 0.5]], "relaxed_in": "r²SCAN", "starting_structure": "a calculated one from the Alexandria database"}, "ground_state": {"method": "r²SCAN", "program": "dft", "energy_above_hull_meV_per_atom": 54, "magnetic_order": "none"}, "notes_on_the_results": {"notes": ["The plasma frequency is 3.20 eV along a, 3.12 along c and 1.82 along b, with a root mean square of 2.79. On their own k-mesh, these sums have 0.37 states per eV and atom at the Fermi level.", "The resistivity times λ is 23.5 × 10⁻¹⁶ Ω m² along a, 26.4 along c and 60.4 along b, with a harmonic mean of 31.0.", "The remaining notes are on the crystal's structure and ground state.", "The crystal lies 54 meV per atom above another structure of this formula, one from the Materials Project in space group Cmmm too but with its atoms arranged differently."]}, "run_times": {"this_property": ["r²SCAN single point with band energies, 10 runs (12 atoms, 144 k-points): from 13 s (bands at 60 k-points) to 2.8 min (bands at 1,110 k-points) on 16 vCPUs, summing to 8.4 min.", "BoltzTraP2, band interpolation and Boltzmann transport, 5 runs (12 atoms, 7 bands): from 3 s (60 irreducible k-points) to 27 s (2,220 irreducible k-points) on 4 vCPUs (Intel Xeon), summing to 41 s.", "Together these used 2.3 vCPU-hours."]}}